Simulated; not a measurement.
{"formula": "AmSb", "space_group": "Fm-3m", "property": "optical response and colour of a metal", "method": {"name": "r²SCAN+rVV10", "program": "dft", "known_error": "In our tests on 21 metals, its reflectance near 633 nm missed the measured one by 4 percentage points in the median, but by 19 to 28 in copper, TiN and AuAl₂, and in an earlier test by 38 in VN."}, "notes": ["The spectrum is that of independent particles, without local fields or spin–orbit coupling. The free electrons' damping isn't calculated, but taken as 0.1 eV. The transitions between bands are smeared by 0.1 eV, and their lifetimes, which would smooth peaks and dips, are left out.", "A reflectance is a flat surface's at normal incidence, and the colour is that of its mirror reflection in daylight. They and ε are means over polarisations. The film is free-standing and has that mean ε, and the sunlight is AM1.5G. The sphere is far smaller than the wavelength, and a value for a range is a mean over photon energy.", "These are the figures of the magnetic order that is given, and can change much with that order. The plasma energy and colour can be far off if the moments are false. Correlation, which makes the electrons of a narrow f band heavier, is left out, so the real plasma energies are probably lower. Its magnetic order, with its orbitals, has less symmetry than the structure, and so adds to any difference between polarisations. Domains, or warmth, would average that part out. r²SCAN+rVV10 misplaces the f levels of Am, so the transitions from or to them are unreliable.", "The lowest plasmon is taken as the first energy at which ε₁ rises through zero with an ε₂ under 2, or under 5 if that zero is sharp. The strongest peak of energy loss can lie far higher. Over 8 eV ε₁ often grazes zero, so the plasmon can be many eV wide, and another zero could have counted. Its energy hasn't been tested against measurement.", "The remaining notes are on the crystal's structure and ground state.", "Nearly all the compounds of Am from which the hull is built are copies of like elements' compounds, so a missing competing phase is likelier than usual.", "A partly filled 5f shell has several states in r²SCAN, and a calculation can end in one that is up to 0.1 eV per atom above the lowest, with another gap and another ranking of the magnetic orders. In our tests, r²SCAN's volumes for metals with moments on americium ran from 4 to 15% too large. In our tests against measurement, r²SCAN bound trivalent americium too weakly, by about 0.8 eV for each Am atom, and tetravalent by 0.4. So it can make americium divalent where it really isn't.", "The ground state's moments on americium are the spins alone, without the orbital moments that spin–orbit coupling brings. In trivalent americium, the usual kind, the orbital moment cancels the spin, so americium may really have no moment.", "DFT can miss strong correlation in the 5f bands of americium, so the real states at the Fermi level may be quite different.", "r²SCAN+rVV10 can give a metal moments that are too large, or that the real one lacks, and can choose the wrong order."], "caution": "The crystal's structure or ground state is in some doubt; see the notes after the results.", "values": {"unscreened_plasma_energy_of_free_electrons_eV": 3.59, "polarisation_of_plasmon_and_onset": "in the direction in which the crystal conducts best", "lowest_plasmon_eV": 10.83, "interband_onset_eV": null, "reflectance_percent": {"450 nm": 30, "550 nm": 30, "633 nm": 30, "650 nm": 30}, "permittivity_at_633_nm": {"ε1": 2.0, "ε2": 6.4}, "interband_ε2": {"0.5 eV": 23, "0.75 eV": 8.7, "1 eV": 5.8, "1.25 eV": 23, "1.5 eV": 11, "2 eV": 6.5, "3 eV": 5.5, "5 eV": 9.9}, "colour_CIELAB": {"L*": 62, "a*": -1, "b*": 1, "C*": 2}, "sunlight_absorbed_by_an_opaque_piece_percent": 55, "daylight_through_a_10_nm_film_percent": 52, "width_of_hyperbolic_range_eV": null, "absorption_of_a_small_sphere_in_water_um2_per_um3": {"400 to 700 nm": 22, "700 to 1350 nm": 12}, "mean_interband_ε2_from_800_to_2500_nm": 13}, "structure": {"cell": {"a": 6.341}, "sites": [["Am", "4a", 0, 0, 0], ["Sb", "4b", 0.5, 0.5, 0.5]], "relaxed_in": "r²SCAN+rVV10", "starting_structure": "a measured one from the Crystallography Open Database"}, "ground_state": {"method": "r²SCAN+rVV10", "program": "dft", "energy_above_hull_meV_per_atom": 42, "magnetic_order": "antiferromagnetic"}, "notes_on_the_results": {"notes": ["The free electrons' plasma energy is 3.59 eV (3.9 at 35° from a, 3.9 at 45° from b and 2.8 at 55° from a). The plasmon is given for light polarised in the direction in which the crystal conducts best. That polarisation's ε₁ first rises through zero at 1.04 eV, but with an ε₂ of 10 that is too damped to count as a plasmon. The lowest zero that is sharp, or has little loss, is the plasmon at 10.83 eV.", "Up to 8 eV, the mean ε₂ of the transitions between bands has local peaks of 24 at 1.2 eV and 10 at 5.4 eV. For light polarised in the direction in which the crystal conducts best, the ε₂ of the transitions between bands is already over 1 at 0.3 eV, the lowest energy that is looked at, so no onset is given. A clear window, in which it stays under 1 just above the plasmon, is looked for only where the plasmon lies under 5 eV.", "At 633 nm, depending on the polarisation, the reflectance runs from 27 to 35%, a contrast of 8 points.", "Between 0.5 and 5 eV, a small sphere of it in water absorbs with its most prominent peak at 1.72 eV, where its cross-section for each volume is 30 μm² per μm³ and ε is −2.5 + 4.8i for the polarisation that absorbs most. By 5 eV that cross-section has risen further, to 38. The sphere's plasmon needs ε₁ near −3.5 and a small ε₂.", "From 0.87 eV to 0.95 eV the crystal is hyperbolic: ε₁ is negative for one polarisation and positive for another, and in both larger in size than ε₂. The loss matters least at 0.89 eV, where ε is −13 + 7.9i at 35° from a and 6.1 + 3.4i at 55° from b. Its lower end is set by the positive ε₁, and just beyond it ε is 3.7 + 3.7i at 55° from b. Its upper end is set by the negative ε₁, and just beyond it ε is −6.6 + 7.3i at 35° from a.", "The order of its spins splits polarisations that the structure makes alike, so its contrast between polarisations and any hyperbolic range may owe something to that order, and aren't given as values.", "The remaining notes are on the crystal's structure and ground state.", "In its magnetic order, a distortion strains the crystal by up to 1.1%, which is averaged out in the structure that is given.", "Spin–orbit coupling takes the ground state's density of states at the Fermi level from 1.18 to 1.74 per eV per atom. So large a change may come from a sharp peak, and is then unreliable."]}, "run_times": {"this_property": ["r²SCAN+rVV10 single point with independent-particle optics (4 atoms, 1,728 k-points, 59 empty bands, spin-polarised): 4.8 min on 16 vCPUs (AMD EPYC)."]}}